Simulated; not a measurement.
{"step": "BC* → B* + C*", "face": "PtSi(011)", "about": "Part of a survey of atoms and small clusters of C, B, Si and P, some with N or O, which a precursor or co-reactant might leave in the thermal atomic layer deposition of PtSi on itself. The slab was cut from the crystal at rev-vdW-DF2's lattice (a = 5.657, b = 3.626, c = 5.967 Å), and is 8.2 Å thick, with its lowest 50% of atoms held and Si outermost. In rev-vdW-DF2 it had the lowest surface energy of 37 endings of 9 low-index faces that aren't polar, each in its smallest cell, at chemical potentials midway between those of the film's equilibria with its two neighbouring solids. In rev-vdW-DF2's tests of this slab with Cl, CO and an adatom, a finer k-mesh than the energies' moved an energy of adsorption by up to 0.02 eV (1.4%), and more held layers by 0.11 eV (9.7%), where the percentages are of those energies' mean size.", "method": "Plane-wave PAW DFT in our DFT code. rev-vdW-DF2 made the structures and vibrations, from starts that learned potentials proposed, and r²SCAN+rVV10, optB88-vdW and RPBE are single points on those structures. optB88-vdW is close kin to rev-vdW-DF2, so their agreement shows little, and RPBE has no dispersion, so it binds large fragments too weakly. A star marks what is adsorbed. Each fragment is alone in its cell on a clean face, where a film that grows is crowded and rough. Energies are electronic, with no zero-point energy unless they say so. The slab is Pt48Si48, with its lowest 48 atoms held, in a cell of 1.58 nm² by 22.5 Å, with a dipole correction. Its k-mesh is 2×2 shifted for structures and 2×2 shifted for energies, which are extrapolated from a Gaussian smearing of 0.2 eV. Each energy had a search for lower electronic states. rev-vdW-DF2's also tested for a magnet, and the other methods have spin only where it found one. Wavenumbers are with the slab held still, so by the reduced mass the stretch of a bond to one of its atoms is too low, by up to about half where that atom is much the lighter. Reactants and products are each at their lowest found, and apart, from runs that aren't among those timed here. Atoms count as bonded within 1.22 times the sum of their covalent radii plus 0.1 Å, and hollows of different stacking aren't told apart.", "search": "The learned potential PET-MAD began 18 scans and 40 guesses with the bonds half made, and refined the lowest, which it also tried at 24 other places. Another learned potential climbed from 32 copies of the lowest tops. DFT tried 3 of the lowest paths, and a lower one may exist. Moves between sites and conformers are taken to be faster than the step. One calculator jumped between all these structures, which is the likely cause of any warning on its trajectory's energy.", "known_errors": ["Against 15 barriers of small molecules on Ru, Rh, Ir and NiAl, derived from measurements (three are those of functionals that match molecular beams, one of them RPBE), the mean absolute error was 0.41 eV (46% of the mean size) in rev-vdW-DF2, 0.50 (55%) in r²SCAN+rVV10, 0.35 (39%) in optB88-vdW and 0.16 (18%) in RPBE. On average rev-vdW-DF2 put the 7 from the gas 0.56 eV (77%) too low, the 5 splittings on the surface 0.29 eV (31%) too low and the 3 recombinations 0.28 eV (22%) too high. In rev-vdW-DF2, 29 differences between them of over 0.2 eV (0.87 on average) were 58% off, and 86% had the right sign. So rev-vdW-DF2 missed our pass mark (0.2 eV and 25%, with differences under 50% off and 85% right in sign). RPBE met it. Trends between faces are barely tested. No measured case had a halogen, a precursor or a large ligand, or was on Mo or a silicide.", "No measured case had B, Si, P, a bare cluster or a C–C scission, and the error in an energy of formation grows with each atom.", "A random 162 steps were searched again on PET-MAD alone, about three times as hard and from another seed. In rev-vdW-DF2 its top was over 0.1 eV lower (about 14% of a typical barrier) in 24, and that much higher in 11. Only 10 of the lower ones were converged saddles that lead to the products, and those were at most 0.5 eV lower.", "As a test of the program alone, VASP made r²SCAN+rVV10 single points on the same structures for 1099 steps of smaller fragments without spin. Its barriers differed from our DFT code's by a mean 0.004 eV (0.6% of their mean size), and by at most 0.03."], "outcome": "The top is a saddle that was converged on DFT's forces, with a negative curvature along its mode. DFT relaxations from its two sides gave the structures before and after it. Those could stop at 0.05 eV/Å, so either may be a shelf and no true minimum.", "top_above_the_reactants_eV": {"rev-vdW-DF2": 2.23, "r²SCAN+rVV10": 2.48, "optB88-vdW": 2.19, "RPBE": 2.15, "range": "0.33 eV, 15% of their mean size (0.29 eV without RPBE)"}, "reaction_energy_eV": {"rev-vdW-DF2": 1.43, "r²SCAN+rVV10": 1.23, "optB88-vdW": 1.55, "RPBE": 1.23, "range": "0.32 eV, 24% of their mean size (0.32 eV without RPBE)", "signs": "agree"}, "rates": {"about": "By transition-state theory, at kT/h over the highest in free energy of the top and the two sides, with no tunnelling, diffusion or count of equivalent paths. Where two fragments meet, a constant is per site, and is to be multiplied by both coverages. The adsorbate's atoms vibrate harmonically on a rigid slab, with imaginary modes and those under 50 cm⁻¹ raised to that, which understates the entropy of what is loosely bound.", "°C": [200, 300, 400], "forward": {"rev-vdW-DF2_zero_point_change_to_the_top_eV": -0.05, "rev-vdW-DF2_prefactor_over_the_top_at_300_°C_per_s": "8.5e+12", "log10_rate_constant_per_s": {"rev-vdW-DF2": [-10.4, -6.3, -3.4], "r²SCAN+rVV10": [-13.0, -8.4, -5.2], "optB88-vdW": [-9.8, -5.8, -3.0], "RPBE": [-9.5, -5.5, -2.7], "range": [3.5, 2.9, 2.5], "range_without_RPBE": [3.2, 2.6, 2.2]}}, "backward": {"rev-vdW-DF2_zero_point_change_to_the_top_eV": -0.02, "rev-vdW-DF2_prefactor_over_the_top_at_300_°C_per_s": "5.0e+12", "log10_rate_constant_per_s": {"rev-vdW-DF2": [4.3, 5.8, 6.8], "r²SCAN+rVV10": [-0.5, 1.8, 3.5], "optB88-vdW": [6.1, 7.3, 8.1], "RPBE": [3.1, 4.8, 6.0], "range": [6.6, 5.5, 4.6], "range_without_RPBE": [6.6, 5.5, 4.6]}}}, "in_rev-vdW-DF2": {"apart": {"BC*": "B to 2 Pt; C to 1 Pt and 2 Si", "B*": "B to 2 Pt and 2 Si", "C*": "C to 2 Pt and 2 Si"}, "along_the_path": {"before": {"eV_against_the_top_on_the_structures_mesh": -0.37, "parting_B1–C2_Å": 1.62, "bonded": "B to 2 Pt and 2 Si; C to 2 Pt and 2 Si"}, "top": {"eV_against_the_top_on_the_structures_mesh": 0.0, "parting_B1–C2_Å": 2.32, "bonded": "B to 2 Pt and 2 Si; C to 2 Pt and 2 Si"}, "after": {"eV_against_the_top_on_the_structures_mesh": -0.23, "parting_B1–C2_Å": 2.83, "bonded": "B to 3 Pt and 2 Si; C to 2 Pt and 2 Si"}}, "at_the_top": {"bonds_to_the_slab_Å": {"B1–Si(s)": [2.05, 2.45], "B1–Pt(s)": [2.07, 2.54], "C2–Si(s)": [1.85, 1.88], "C2–Pt(s)": [2.08, 2.12]}, "bader_charge_e": -1.78, "bader_charges_e": {"B1": -0.2, "C2": -1.57}, "work_function_eV": {"clean": 5.07, "with_it": 5.05}, "d_band_centre_of_the_bonded_atoms_when_clean_eV": -3.4, "largest_move_of_a_slab_atom_Å": 1.42, "wavenumbers_cm-1": "83i 231 443 562 612 737", "structure_Å": "B1 0.00 0.00 0.40; C2 -0.25 -1.57 -1.29; Si(s) 0.24 0.08 -2.04; Pt(s) 1.11 -1.74 0.28; Pt(s) -2.13 -0.77 -0.76; Si(s) -1.47 1.41 0.11; Si(s) -1.15 -3.03 -1.98"}}, "notes_on_the_results": {"doubts": ["BC* moves an atom of the slab by 0.95 Å, so it doesn't simply lie on the face as that was cut.", "The top moves an atom of the slab by 1.42 Å, so it doesn't simply lie on the face as that was cut."]}, "run_times": ["a search for a fragment's poses with the learned potential PET-MAD (98 atoms): 213 s on 16 vCPUs (Intel Xeon).", "a search for a step's saddles with the learned potential PET-MAD (98 atoms): 1,136 s on 16 vCPUs (AMD EPYC).", "rev-vdW-DF2 search for a saddle and its ends in our DFT code, with the learned potential PET-MAD choosing the steps, 2 runs (98 atoms): 827 to 1,740 s each on 16 vCPUs (Intel Xeon).", "rev-vdW-DF2 relaxation of a slab in our DFT code (96 atoms): 43 s on 16 vCPUs (AMD EPYC).", "rev-vdW-DF2 single point on a slab in our DFT code, with a search for lower electronic states, 3 runs (96 to 98 atoms): 43 to 515 s each on 16 vCPUs (AMD EPYC, Intel Xeon).", "r²SCAN+rVV10 single point on a slab in our DFT code, with a search for lower electronic states, 2 runs (96 to 98 atoms): 204 to 457 s each on 16 vCPUs (AMD EPYC, Intel Xeon).", "optB88-vdW single point on a slab in our DFT code, with a search for lower electronic states, 2 runs (96 to 98 atoms): 49 to 54 s each on 16 vCPUs (AMD EPYC).", "RPBE single point on a slab in our DFT code, with a search for lower electronic states, 2 runs (96 to 98 atoms): 29 to 36 s each on 16 vCPUs (AMD EPYC).", "searches for saddles and their ends with a learned potential, and not DFT (98 atoms): 14 s on one shared H100.", "rev-vdW-DF2 force constants of an adsorbate by finite differences in our DFT code (98 atoms): 1,279 s on 16 vCPUs (Intel Xeon)."]}